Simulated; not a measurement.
{"molecule": "SnH(vinyl)", "what": "The cross section and rate for the ionisation of hydrido(vinyl)tin by electrons, with its polarisability, in the gas", "formula": "C2H4Sn", "ligands": {"vinyl": "vinyl"}, "about": "Each species is calculated as one molecule in vacuum, in its lowest form found. Molecules are chosen to fill series, and some have never been made.", "series": ["The ions of MH(vinyl), in the gas", "The ions of Sn(vinyl)X, in the gas", "The ions of SnHX, in the gas", "The ions of SnHₙ(vinyl), in the gas", "The ions of SnH₂₋ₙ(vinyl)ₙ, in the gas"], "method": {"structure": "The lowest form found of the neutral, a singlet, from starts that the learned potential OrbMol-v2 proposed. It was relaxed in ωB97X-D3(BJ), in PySCF.", "cross_section": "The binary-encounter-Bethe (BEB) model of Kim and Rudd (Phys. Rev. A 50, 3954), a formula with no fitted constant, on the binding and kinetic energies of Hartree–Fock orbitals from PySCF 2.15.1. Those are in def2-TZVP. The level with the largest share (94%) of the orbital that ωB97X-D3(BJ)'s ion lacks is moved to ωB97M-V's vertical ionisation energy, as is any that lies above that, and the others keep Hartree–Fock's energies, which are often too deep. The rates depend strongly on those levels, so they're rougher than the peak. It's the total over all the ions that a collision gives, but leaves out excitation followed by autoionisation. Orbitals of like energies are listed together. Atoms beyond Ne have that basis uncontracted, and SBKJC core potentials, after Huo and Kim (Chem. Phys. Lett. 319, 576). Ionisation from those cores is left out.", "on_G₀W₀'s_levels": "The same sum, on ωB97X-D3(BJ)'s orbitals in that basis, with their binding energies from PySCF's G₀W₀ (density-fitted, by analytic continuation), and with no level moved. Each estimates a band of the photoelectron spectrum, without spin–orbit coupling, though beyond about 20 eV a real band often breaks up into satellites. Levels that DFT puts deeper than 40 eV only keep DFT's energies, and are marked so. A level's make-up is Löwdin's, in the free atoms' orbitals.", "dipole_and_polarisability": "ωB97M-V without its VV10 term, in PySCF, with all electrons in x2c-TZVPPall and diffuse functions. The polarisability is the electronic part alone, from the dipole in small static fields."}, "checks_against_measurements": ["On 13 measured peak cross sections of main-group molecules (etchants, CO2 and halides of Si, Ga, Ge and Sn), BEB on Hartree–Fock's levels is off by a mean of 1.54 Å² (20.6%), and it misses the limits that were set beforehand (20% in values, 50% in their differences, and 85% of those with the right sign). Its mean signed error is -9.8%, and its largest is 3.71 Å². Its differences between related molecules are 38% off, and 10 of the 11 that are clearly not zero have the right sign. On those 13, BEB on G₀W₀'s levels is off by 22.7%, and misses the limits too. On 7 more (alcohols, oxides of nitrogen and C2H2), which are too few to judge, the two are off by 12.5% and 20.6%, or 16.1% and 19.5% with a rough value for SiMe4.", "The rates, and the cross sections away from the peak, aren't checked.", "On 240 measured photoelectron bands up to 20 eV, of 50 small closed-shell molecules with no metal (matched in order), G₀W₀ is off by a mean of 0.24 eV (1.6%) and at most 1.0 eV, which passes the limit of 3% that was set beforehand. On 58 measured first bands of closed shells, many with heavy atoms, G₀W₀ is off by a mean of 0.15 eV (1.3%) and at most 0.5 eV, which passes the limit of 3% that was set beforehand. Radicals' aren't checked.", "On 16 measured polarisabilities (of hydrides, halides, three metallocenes and OsO4), ωB97M-V is off by a mean of 0.31 Å³ (3.6%), which passes the limit of 6% that was set beforehand, as do its trends. It had no case like this one, so this counts as unchecked."], "vertical_ionisation_energy_eV": {"ωB97M-V": 8.44, "PBE0-D3(BJ)": 8.35, "r²SCAN-D4": 8.31, "B2GP-PLYP-D3(BJ)": 8.45, "CCSD(T)": 8.54}, "Hartree–Fock_orbitals_[binding_eV,kinetic_eV,electrons]": [[8.4, 12.6, 2, "moved to the ionisation energy"], [10.4, 24.4, 2], [10.9, 21.9, 2], [14.6, 24.8, 2], [16.2, 25.1, 2], [17.5, 21.3, 2], [21.1, 32.4, 2], [28.0, 40.3, 2], [305.6, 435.9, 4]], "BEB_cross_section_Å²": {"10 eV": 0.51, "12 eV": 1.5, "15 eV": 3.03, "20 eV": 5.3, "30 eV": 8.14, "50 eV": 9.86, "70 eV": 9.85, "100 eV": 9.14, "200 eV": 6.79, "500 eV": 3.79, "1000 eV": 2.25}, "its_peak": {"eV": 58, "Å²": 9.96}, "BEB_rate_coefficient_for_Maxwellian_electrons_m³_per_s": {"kT = 2 eV": {"value": 7.1e-16, "with_the_methods'_highest_and_lowest_ionisation_energies": [6.7e-16, 7.6e-16]}, "kT = 3 eV": {"value": 4.3e-15, "with_the_methods'_highest_and_lowest_ionisation_energies": [4.2e-15, 4.5e-15]}, "kT = 5 eV": {"value": 2.1e-14, "with_the_methods'_highest_and_lowest_ionisation_energies": [2.1e-14, 2.2e-14]}, "kT = 10 eV": {"value": 8.9e-14, "with_the_methods'_highest_and_lowest_ionisation_energies": [8.8e-14, 9e-14]}}, "on_G₀W₀'s_levels": {"G₀W₀_levels_[binding_eV,kinetic_eV,electrons,make-up]": [[8.6, 13.9, 2, "49% Sn 5p, 24% Sn 5s"], [10.4, 22.1, 2, "38% H 1s, 33% C 2p"], [10.4, 26.2, 2, "95% C 2p"], [13.7, 28.4, 2, "48% C 2p, 36% H 1s"], [15.0, 25.0, 2, "48% C 2p, 27% H 1s"], [16.1, 18.8, 2, "53% C 2p, 24% Sn 5s"], [18.9, 32.6, 2, "32% C 2s, 30% H 1s"], [24.1, 40.8, 2, "65% C 2s"], [279.6, 435.5, 4, "99% C 1s", "DFT's"]], "BEB_cross_section_Å²": {"10 eV": 0.439, "12 eV": 1.47, "15 eV": 3.06, "20 eV": 5.58, "30 eV": 8.64, "50 eV": 10.5, "70 eV": 10.4, "100 eV": 9.68, "200 eV": 7.18, "500 eV": 4.01, "1000 eV": 2.38}, "its_peak": {"eV": 58, "Å²": 10.6}, "BEB_rate_coefficient_for_Maxwellian_electrons_m³_per_s": {"kT = 2 eV": 6.8e-16, "kT = 3 eV": 4.3e-15, "kT = 5 eV": 2.2e-14, "kT = 10 eV": 9.3e-14}, "agreement": "Its first level, at 8.55 eV, is 1% above ωB97M-V's vertical ionisation energy. Its peak is 6% above that on Hartree–Fock's levels, and its rate at kT = 3 eV is within 1% of theirs."}, "in_ωB97M-V": {"dipole_moment_D": 0.76, "mean_polarisability_Å³": 10.9}, "atoms_in_ωB97X-D3(BJ)_Å": "Sn 0.000 0.000 0.000; H -1.340 -1.146 0.140; C 0.979 0.684 -2.767; C 0.065 -0.067 -2.148; H 1.086 0.715 -3.851; H 1.673 1.312 -2.210; H -0.600 -0.673 -2.760", "run_times": ["ωB97X-D3(BJ) relaxations of a neutral species, with its vibrations, and its single points in four functionals and with spin–orbit coupling, and its ions at that structure, its Hartree–Fock orbitals and its dipole in small fields, in PySCF (7 atoms): 396 s on 4 vCPUs (AMD EPYC).", "ωB97X-D3(BJ) single points of a neutral and its cation, with the neutral's Hartree–Fock orbitals and G0W0 levels, in PySCF (7 atoms): 33 s on 4 vCPUs (Intel Xeon)."]}